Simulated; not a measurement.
{"material": "Na on In₂AsP(110)", "family": "semiconductors under one contact", "design": {"semiconductor": "In2AsP", "face": "(110)", "contact": "Na"}, "name": "Na on In₂AsP(110)", "semiconductor": "In2AsP", "semiconductor_face": "(110)", "contact": "Na", "contact_structure": "bcc", "contact_space_group": "Im-3m", "spin": "none, so any magnetic order is left out", "terminating_element": null, "segregated_element": null, "method": "Periodic cells of alternating semiconductor and contact, each with two interfaces and its own orientation of the contact, which takes the strain. The learned potential PET-MAD chose each cell's endings and arrangement. Our DFT code then relaxed all but the semiconductor's middle in r²SCAN (PAW, 480 eV). A barrier joins r²SCAN's Fermi level to the bulk's HSE06 band edges through the electrostatic potential in that middle, with spin–orbit coupling in the valence edge. It and the interface energy are means of the cell's two interfaces. The interface energy is against the bulk semiconductor and the strained contact, whose strain energy is the learned potential's, at the chemical potentials given, which are in the middle of any range that is left free, and against the pure element for any added atoms. That with no reservoir has each cell at the potentials that favour it least, of those that the two crystals allow with the difference between the two mixed elements held as given. A relaxation has settled once its forces are under 0.12 eV/Å and the next step promises under 0.03 eV, or once they are under 0.35 eV/Å and two steps have gained under 0.03 eV.", "check_against_measurements": {"summary": "The calculated electron barriers were compared with 84 published values, for cleanly laid metals and a few silicides on 16 semiconductors, and their difference between two semiconductors under one contact was 0.42 eV off (root mean square), or 0.38 eV without two partly finished cases. Diamond, SiC, GaN and ZnO were then set aside, as their barriers had been 0.6 to 1.2 eV off in separate checks of changing the contact, and on the other eleven it was 0.30 eV off, against 0.58 eV for predicting none, with barriers that were 0.16 eV too low on average, and nearly 0.4 eV on ZnS, ZnTe and CdTe. The difference between two contacts on one III–V crystal was worse than predicting none, and so was that between two nitrides or other such compounds on Si or Ge. On Ge, counting a later comparison, six of the seven contacts that were calculated under 0.35 eV measure 0.49 to 0.60. The ordered alloys, InAs, GaSb, AlSb, AlP, BP, BAs, BeTe, CdSe, the polar faces of CdS, compound contacts on any of these but Si and Ge, hole barriers, interface energies and the effect of changing the face are unchecked.", "properties": {"electron barrier": {"bar": "missed, with an error in a change of 0.42 eV, against a bar of 0.40 and 1.50 for predicting no change, once two partly finished cases are counted", "least_change_taken_as_resolved": "0.45 eV"}}, "failed": {"a barrier's change between two contacts on one III–V crystal": "an error in a change of 0.22 eV, against a bar of 0.40 and 0.17 for predicting no change", "a barrier's change between two nitrides or other such compounds on Si or Ge": "an error in a change of 0.36 eV, against a bar of 0.40 and 0.26 for predicting no change"}}, "notes": ["arsenic's chemical potential is against its layers as r²SCAN relaxed them, which lie much further apart than in grey arsenic", "every interface is clean and at 0 K; the search lets the outer 3 to 4 Å of each crystal mix, which for a reactive metal can take up most or all of the contact, as that may be only 11 Å thick", "the search is short and can miss the lowest arrangement, and the barriers have no image lowering or band bending", "the k-mesh is shifted to leave out the zone's centre, so states at a band's very edge aren't sampled; a negative barrier means that the Fermi level lies in the band, and its size is rough", "VASP supplied the band edges' small steps from the k-mesh to the true extrema, and the spin–orbit shift", "the two mixed elements' chemical potentials differ as the energies of formation of InAs and InP do, or as nearly as the contact allows", "In₂AsP is an ordered crystal, which stands for the alloy with equal parts"], "caution": "Some of these results are doubtful; see the notes after them.", "electron_barrier_eV": -0.27, "hole_barrier_eV": 1.02, "hse06_band_gap_eV": 0.75, "interface_energy_J_per_m2": -0.89, "interface_energy_with_no_reservoir_J_per_m2": -0.69, "values_are": "means over the cells", "cells_without_a_result": 0, "barrier_standard_error_eV": 0.1, "barrier_standard_error_is": "from the 0.14 eV by which such a contact's cells usually scatter", "chemical_potentials_against_the_elements_eV": {"In": -0.37, "As": -0.39, "P": -0.37, "Na": 0.0}, "cells": [{"contact_face": "(110)", "contact_strains_percent": [0.6, 0.5], "area_angstrom2": 76.5, "formula": "As19In33Na31P18", "electron_barrier_eV": -0.22, "hole_barrier_eV": 0.97, "interface_energy_J_per_m2": -0.93, "rough_electron_barriers_at_the_semiconductors_upper_and_lower_faces_from_the_field_in_its_middle_eV": [-0.17, -0.28], "k_mesh": [4, 4, 1], "largest_force_eV_per_angstrom": 0.118, "relaxation_settled": true, "thickest_mixed_layer_angstrom": 5.2, "contact_atoms": 31, "contact_atoms_over_3.6_angstrom_from_the_semiconductors": 2, "structure_from_the_learned_potential": {"lattice_angstrom": [[4.248, 6.001, 0.0], [-8.496, 6.001, 0.0], [4.278, -1.474, 35.475]], "species": ["In", "Na", "Na", "Na", "Na", "Na", "Na", "P", "Na", "Na", "P", "P", "Na", "Na", "Na", "In", "Na", "As", "As", "As", "In", "In", "In", "P", "P", "In", "In", "In", "P", "As", "As", "As", "In", "In", "In", "In", "P", "In", "P", "In", "P", "As", "As", "As", "In", "In", "In", "In", "P", "In", "P", "In", "P", "As", "As", "As", "In", "In", "In", "In", "P", "In", "P", "In", "P", "In", "In", "In", "As", "As", "As", "P", "P", "In", "P", "In", "In", "Na", "Na", "Na", "Na", "Na", "As", "Na", "In", "As", "Na", "As", "As", "Na", "Na", "Na", "Na", "Na", "Na", "Na", "Na", "Na", "Na", "Na", "Na"], "cartesian_positions_angstrom": [[-1.952, 4.606, -15.716], [1.329, 4.224, -15.543], [-0.951, 9.824, -14.614], [-2.056, 2.762, -13.3], [-7.713, 6.972, -14.369], [-0.335, 6.763, -14.118], [-3.669, 7.055, -14.409], [2.477, 6.039, -13.635], [-4.678, 9.631, -12.689], [0.804, 4.253, -12.319], [-2.094, 8.245, -12.214], [-6.735, 7.744, -11.824], [-2.23, 5.488, -11.608], [-6.107, 5.067, -11.752], [0.302, 7.34, -10.945], [-0.648, 0.786, -11.321], [-4.31, 7.272, -10.473], [-0.043, 4.764, -9.652], [-4.073, 4.463, -9.676], [-4.319, 10.59, -9.691], [-2.05, 9.08, -9.59], [1.942, 3.066, -9.514], [-1.838, 2.867, -9.491], [-6.35, 7.487, -7.485], [-2.156, 7.544, -7.505], [-4.218, 5.964, -7.457], [-8.479, 6.015, -7.438], [-0.012, 6.095, -7.388], [2.158, 7.486, -7.37], [-4.248, 4.501, -5.309], [-4.248, 10.502, -5.309], [0.0, 4.501, -5.309], [-2.124, 8.954, -5.309], [-6.372, 8.954, -5.309], [-2.124, 2.953, -5.309], [-4.248, 6.048, -3.186], [-2.124, 7.501, -3.186], [0.0, 0.047, -3.186], [-6.372, 7.501, -3.186], [0.0, 6.048, -3.186], [-2.124, 1.5, -3.186], [-4.248, 4.501, -1.062], [-4.248, 10.502, -1.062], [0.0, 4.501, -1.062], [-2.124, 8.954, -1.062], [-6.372, 8.954, -1.062], [-2.124, 2.953, -1.062], [-4.248, 6.048, 1.062], [-2.124, 7.501, 1.062], [0.0, 0.047, 1.062], [-6.372, 7.501, 1.062], [0.0, 6.048, 1.062], [-2.124, 1.5, 1.062], [-4.248, 4.501, 3.186], [-4.248, 10.502, 3.186], [0.0, 4.501, 3.186], [-2.124, 8.954, 3.186], [-6.372, 8.954, 3.186], [-2.124, 2.953, 3.186], [-4.248, 6.048, 5.309], [-2.124, 7.501, 5.309], [0.0, 0.047, 5.309], [-6.372, 7.501, 5.309], [0.0, 6.048, 5.309], [-2.124, 1.5, 5.309], [-6.332, 9.061, 7.283], [-2.125, 2.938, 7.403], [-2.183, 8.904, 7.438], [-4.286, 4.46, 7.47], [-0.014, 4.527, 7.493], [-4.197, 10.617, 7.554], [-6.214, 7.82, 9.471], [-2.138, 1.571, 9.56], [-4.4, 6.044, 9.589], [-2.232, 7.419, 9.572], [0.23, 0.379, 9.616], [-0.052, 6.09, 9.647], [2.304, 4.482, 10.217], [-0.394, 9.11, 10.446], [-2.066, 4.037, 10.993], [-3.99, 8.767, 11.309], [1.249, 2.21, 12.083], [-3.796, 11.466, 12.228], [2.091, 7.128, 12.304], [-5.243, 5.478, 12.346], [0.231, 4.947, 12.267], [-1.866, 6.931, 12.564], [-4.138, 3.219, 13.405], [-4.763, 7.581, 14.019], [2.599, 4.29, 13.946], [-1.404, 3.745, 14.333], [-2.574, 9.393, 14.435], [-7.449, 6.729, 14.908], [0.301, 6.879, 15.041], [-4.072, 5.218, 15.499], [2.728, 5.712, 17.837], [0.157, 3.026, 17.557], [-3.716, 2.896, 18.373], [-1.939, 11.924, 19.056], [-1.537, 5.928, 18.045], [-4.786, 8.317, 16.914]]}, "structure_relaxed_in_r2scan": {"lattice_angstrom": [[4.248, 6.001, 0.0], [-8.496, 6.001, 0.0], [4.269, -1.497, 35.482]], "species": ["In", "Na", "Na", "Na", "Na", "Na", "Na", "P", "Na", "Na", "P", "P", "Na", "Na", "Na", "In", "Na", "As", "As", "As", "In", "In", "In", "P", "P", "In", "In", "In", "P", "As", "As", "As", "In", "In", "In", "In", "P", "In", "P", "In", "P", "As", "As", "As", "In", "In", "In", "In", "P", "In", "P", "In", "P", "As", "As", "As", "In", "In", "In", "In", "P", "In", "P", "In", "P", "In", "In", "In", "As", "As", "As", "P", "P", "In", "P", "In", "In", "Na", "Na", "Na", "Na", "Na", "As", "Na", "In", "As", "Na", "As", "As", "Na", "Na", "Na", "Na", "Na", "Na", "Na", "Na", "Na", "Na", "Na", "Na"], "cartesian_positions_angstrom": [[-1.905, 4.604, -15.718], [1.413, 4.256, -15.653], [-1.009, 9.851, -14.768], [-2.094, 2.768, -13.383], [-7.727, 6.958, -14.412], [-0.338, 6.759, -14.154], [-3.666, 7.061, -14.507], [2.434, 6.056, -13.52], [-4.692, 9.635, -12.738], [0.729, 4.197, -12.402], [-2.117, 8.229, -12.155], [-6.741, 7.738, -11.768], [-2.252, 5.456, -11.697], [-6.074, 5.057, -11.822], [0.339, 7.284, -11.046], [-0.647, 0.804, -11.308], [-4.313, 7.268, -10.484], [-0.055, 4.769, -9.656], [-4.066, 4.474, -9.661], [-4.314, 10.593, -9.677], [-2.038, 9.067, -9.613], [1.937, 3.08, -9.516], [-1.854, 2.86, -9.481], [-6.355, 7.497, -7.457], [-2.151, 7.556, -7.478], [-4.214, 5.97, -7.467], [-8.48, 6.012, -7.455], [-0.019, 6.092, -7.411], [2.154, 7.48, -7.337], [-4.248, 4.501, -5.309], [-4.248, 10.502, -5.309], [0.0, 4.501, -5.309], [-2.124, 8.954, -5.309], [-6.372, 8.954, -5.309], [-2.124, 2.953, -5.309], [-4.248, 6.048, -3.186], [-2.124, 7.501, -3.186], [0.0, 0.047, -3.186], [-6.372, 7.501, -3.186], [0.0, 6.048, -3.186], [-2.124, 1.5, -3.186], [-4.248, 4.501, -1.062], [-4.248, 10.502, -1.062], [0.0, 4.501, -1.062], [-2.124, 8.954, -1.062], [-6.372, 8.954, -1.062], [-2.124, 2.953, -1.062], [-4.248, 6.048, 1.062], [-2.124, 7.501, 1.062], [0.0, 0.047, 1.062], [-6.372, 7.501, 1.062], [0.0, 6.048, 1.062], [-2.124, 1.5, 1.062], [-4.248, 4.501, 3.186], [-4.248, 10.502, 3.186], [0.0, 4.501, 3.186], [-2.124, 8.954, 3.186], [-6.372, 8.954, 3.186], [-2.124, 2.953, 3.186], [-4.248, 6.048, 5.309], [-2.124, 7.501, 5.309], [0.0, 0.047, 5.309], [-6.372, 7.501, 5.309], [0.0, 6.048, 5.309], [-2.124, 1.5, 5.309], [-6.33, 9.072, 7.287], [-2.124, 2.939, 7.416], [-2.184, 8.908, 7.446], [-4.287, 4.467, 7.445], [-0.015, 4.535, 7.466], [-4.197, 10.635, 7.535], [-6.202, 7.839, 9.462], [-2.152, 1.582, 9.558], [-4.404, 6.042, 9.602], [-2.229, 7.422, 9.544], [0.229, 0.413, 9.625], [-0.057, 6.062, 9.675], [2.331, 4.49, 10.25], [-0.41, 9.094, 10.484], [-2.096, 4.022, 11.068], [-3.964, 8.744, 11.355], [1.266, 2.219, 12.12], [-3.804, 11.462, 12.16], [2.083, 7.142, 12.354], [-5.257, 5.464, 12.378], [0.228, 4.959, 12.224], [-1.844, 6.941, 12.648], [-4.151, 3.223, 13.384], [-4.754, 7.577, 13.984], [2.612, 4.328, 14.016], [-1.394, 3.777, 14.408], [-2.541, 9.36, 14.583], [-7.45, 6.715, 14.957], [0.339, 6.945, 15.184], [-4.08, 5.21, 15.56], [2.689, 5.716, 17.8], [0.109, 3.06, 17.549], [-3.71, 2.877, 18.313], [-1.899, 11.898, 19.027], [-1.56, 5.928, 18.084], [-4.71, 8.314, 16.937]]}}, {"contact_face": "(110)", "contact_strains_percent": [0.6, 0.5], "area_angstrom2": 51.0, "formula": "As14In23Na20P13", "electron_barrier_eV": -0.31, "hole_barrier_eV": 1.06, "interface_energy_J_per_m2": -0.85, "k_mesh": [4, 4, 1], "largest_force_eV_per_angstrom": 0.084, "relaxation_settled": true, "thickest_mixed_layer_angstrom": 5.4, "contact_atoms": 20, "contact_atoms_over_3.6_angstrom_from_the_semiconductors": 0, "structure_from_the_learned_potential": {"lattice_angstrom": [[4.248, 6.001, 0.0], [-4.248, 6.001, 0.0], [-1.175, 1.023, 37.038]], "species": ["As", "Na", "Na", "In", "Na", "P", "Na", "As", "Na", "Na", "Na", "Na", "In", "P", "P", "In", "As", "As", "In", "In", "In", "P", "In", "P", "As", "As", "In", "In", "In", "P", "In", "P", "As", "As", "In", "In", "In", "P", "In", "P", "As", "As", "In", "In", "In", "P", "In", "P", "In", "In", "As", "As", "P", "In", "P", "In", "Na", "Na", "Na", "Na", "As", "Na", "Na", "Na", "Na", "As", "Na", "Na", "Na", "Na"], "cartesian_positions_angstrom": [[-0.215, 2.864, -17.753], [-1.499, 8.528, -17.728], [4.066, 6.107, -17.034], [0.884, 5.144, -16.749], [1.705, 9.449, -16.078], [-1.133, 9.934, -15.394], [-1.324, 6.881, -14.702], [0.404, 11.421, -14.272], [2.079, 6.52, -14.256], [0.765, 3.146, -13.72], [-0.352, 9.261, -12.568], [-1.998, 4.457, -12.256], [0.278, 5.966, -11.902], [-2.058, 7.444, -11.706], [2.103, 7.789, -11.692], [-0.086, 0.344, -11.633], [-0.033, 10.522, -9.655], [0.061, 4.545, -9.61], [-2.143, 8.887, -9.563], [-2.087, 3.012, -9.42], [0.004, 0.037, -7.447], [-2.116, 7.485, -7.43], [0.0, 6.035, -7.438], [2.124, 7.488, -7.407], [0.0, 10.502, -5.309], [0.0, 4.501, -5.309], [-2.124, 8.954, -5.309], [2.124, 8.954, -5.309], [0.0, 0.047, -3.186], [-2.124, 7.501, -3.186], [0.0, 6.048, -3.186], [2.124, 7.501, -3.186], [0.0, 10.502, -1.062], [0.0, 4.501, -1.062], [-2.124, 8.954, -1.062], [2.124, 8.954, -1.062], [0.0, 0.047, 1.062], [-2.124, 7.501, 1.062], [0.0, 6.048, 1.062], [2.124, 7.501, 1.062], [0.0, 10.502, 3.186], [0.0, 4.501, 3.186], [-2.124, 8.954, 3.186], [2.124, 8.954, 3.186], [0.0, 0.047, 5.309], [-2.124, 7.501, 5.309], [0.0, 6.048, 5.309], [2.124, 7.501, 5.309], [-2.118, 9.036, 7.331], [2.105, 8.897, 7.433], [0.049, 10.542, 7.467], [-0.058, 4.549, 7.545], [2.159, 7.409, 9.518], [-0.149, 6.276, 9.617], [-2.167, 7.809, 9.596], [-4.028, 5.962, 9.739], [2.118, 4.517, 10.251], [-0.409, 3.198, 10.488], [0.43, 8.982, 11.074], [-2.392, 6.632, 12.168], [0.123, 5.365, 12.259], [2.846, 6.578, 12.731], [1.419, 3.443, 13.831], [-2.431, 4.253, 14.173], [-0.402, 7.009, 14.668], [-3.435, 6.892, 14.936], [0.581, 8.569, 17.912], [-2.209, 6.077, 17.501], [2.888, 5.547, 16.277], [-0.338, 2.855, 16.71]]}, "structure_relaxed_in_r2scan": {"lattice_angstrom": [[4.248, 6.001, 0.0], [-4.248, 6.001, 0.0], [-1.2, 1.037, 37.026]], "species": ["As", "Na", "Na", "In", "Na", "P", "Na", "As", "Na", "Na", "Na", "Na", "In", "P", "P", "In", "As", "As", "In", "In", "In", "P", "In", "P", "As", "As", "In", "In", "In", "P", "In", "P", "As", "As", "In", "In", "In", "P", "In", "P", "As", "As", "In", "In", "In", "P", "In", "P", "In", "In", "As", "As", "P", "In", "P", "In", "Na", "Na", "Na", "Na", "As", "Na", "Na", "Na", "Na", "As", "Na", "Na", "Na", "Na"], "cartesian_positions_angstrom": [[-0.211, 2.893, -17.685], [-1.47, 8.665, -17.818], [4.031, 6.129, -17.063], [0.926, 5.193, -16.853], [1.667, 9.441, -16.131], [-1.158, 9.94, -15.339], [-1.313, 6.877, -14.765], [0.414, 11.409, -14.267], [2.07, 6.519, -14.307], [0.75, 3.13, -13.787], [-0.36, 9.235, -12.598], [-1.991, 4.438, -12.264], [0.292, 5.94, -11.891], [-2.059, 7.444, -11.683], [2.117, 7.778, -11.694], [-0.068, 0.331, -11.667], [-0.041, 10.516, -9.647], [0.046, 4.527, -9.568], [-2.152, 8.866, -9.557], [-2.099, 2.99, -9.426], [0.006, 0.026, -7.466], [-2.117, 7.479, -7.406], [0.002, 6.027, -7.444], [2.124, 7.481, -7.389], [0.0, 10.502, -5.309], [0.0, 4.501, -5.309], [-2.124, 8.954, -5.309], [2.124, 8.954, -5.309], [0.0, 0.047, -3.186], [-2.124, 7.501, -3.186], [0.0, 6.048, -3.186], [2.124, 7.501, -3.186], [0.0, 10.502, -1.062], [0.0, 4.501, -1.062], [-2.124, 8.954, -1.062], [2.124, 8.954, -1.062], [0.0, 0.047, 1.062], [-2.124, 7.501, 1.062], [0.0, 6.048, 1.062], [2.124, 7.501, 1.062], [0.0, 10.502, 3.186], [0.0, 4.501, 3.186], [-2.124, 8.954, 3.186], [2.124, 8.954, 3.186], [0.0, 0.047, 5.309], [-2.124, 7.501, 5.309], [0.0, 6.048, 5.309], [2.124, 7.501, 5.309], [-2.114, 9.028, 7.346], [2.11, 8.898, 7.441], [0.046, 10.542, 7.43], [-0.049, 4.556, 7.531], [2.158, 7.426, 9.52], [-0.124, 6.274, 9.644], [-2.148, 7.804, 9.597], [-4.016, 5.948, 9.737], [2.137, 4.492, 10.311], [-0.406, 3.181, 10.544], [0.451, 8.964, 11.168], [-2.391, 6.639, 12.201], [0.12, 5.375, 12.24], [2.828, 6.594, 12.832], [1.441, 3.486, 13.916], [-2.481, 4.254, 14.191], [-0.399, 7.091, 14.682], [-3.443, 6.902, 14.914], [0.584, 8.587, 17.909], [-2.192, 6.094, 17.476], [2.927, 5.548, 16.328], [-0.337, 2.818, 16.759]]}}], "notes_on_the_results": {"notes": ["in cells 1 and 2 the two interfaces together are rich in the semiconductor's anions, as the search could choose among a face's endings and add atoms; a real contact with fewer to draw on could have another barrier", "in cell 2 none of the contact's atoms is clear of the semiconductor's, so the Fermi level is the reacted layer's, which needn't be a metal", "at electron barriers under 0.10 eV the Fermi level is inside r²SCAN's own conduction band, whose electrons may hold the barrier up", "in all of its cells the two crystals have mixed, so the interface isn't abrupt: the barrier there is that of the mixed layer found, and not of the contact's own crystal and face, and the interface energy includes the heat of that reaction, as far as this thin cell and short search let it go", "the search could add or remove atoms at the chemical potentials given, as if from a reservoir, and the interface energy includes what that gained; had the two crystals been their only source, with pure elements left over or the alloy's proportions shifted, the same cells would give −0.69 J/m², or less if those elements reacted in turn", "in cells 1 and 2 the thin contact has sheared, changed its structure or lost its order, as most atoms in its middle have left its crystal's sites, and the interface energy includes what that gained"]}, "run_times": ["structure search with the learned potential PET-MAD, 2 runs (70 to 101 atoms): 510 to 649 s each on 16 vCPUs (AMD EPYC).", "r²SCAN relaxation in our DFT code, 2 runs (70 to 101 atoms): 51 to 106 s each on 16 vCPUs (Intel Xeon).", "r²SCAN single point in our DFT code (101 atoms): 517 s on 16 vCPUs (Intel Xeon).", "r²SCAN single point in our DFT code (70 atoms): 51 s on 16 vCPUs (AMD EPYC)."]}